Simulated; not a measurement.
{"series": "Binding of F⁻, to give Co(III) with n × fluoride, at a net charge of +3 − n", "what_changes": "the number of ligands, n", "about": "These values are gathered from the members' own records, and the series may have further members that aren't given here. A pair of members is compared in the methods that have both. The methods disagree on it if two put it in opposite orders, each by more than any stated margin, and it's otherwise too close to tell if one is within that margin. Signs are counted likewise. A percentage is null where the mean size is within the margin. Agreement between methods doesn't show that they're right.", "quantities": [{"quantity": "log₁₀ K of binding, with 12 outer waters", "methods_and_checks": ["Single points in def2-TZVPD and SMD water, with any CCSD(T) in a local approximation (DLPNO) and near its basis limit, on B3LYP-D4's structures and vibrations of the lowest forms that a learned potential proposed, at 25 °C. Any CCSD(T) has ωB97M-V's outer waters. All methods share their arrangements, which scatter by about 6 kJ/mol a solute, so small differences between members may be chance. Against 553 binding constants that were measured, or follow from measured constants, ωB97M-V's values with 12 outer waters were 2.5 powers of ten off on average (50% of their mean size), with a mean error of +1.8. The other methods' average misses were: PBE0-D3(BJ) 3.3, r²SCAN-D4 2.9, CCSD(T) 2.5 (on 131). Between like-charged cases that differ only in the ion or the ligand, the 2741 changes were off by 67% of their measured mean size, and 92% of the 1754 of a power of ten or more had the right sign. Within one oxidation state, the 2708 changes were off by 67% of their measured mean size, and 92% of the 1736 of a power of ten or more had the right sign. The check of ωB97M-V, whose marks were 2 powers of ten, 50% and 85%, was missed."], "members": [{"member": "n = 1", "note": "[Co(H₂O)₆]³⁺ + F⁻ ⇌ [CoF(H₂O)₅]²⁺ + H₂O.", "ωB97M-V": 4.8, "PBE0-D3(BJ)": 4.6, "r²SCAN-D4": 5.2, "CCSD(T)": 7.4}, {"member": "n = 2", "note": "[CoF(H₂O)₅]²⁺ + F⁻ ⇌ [CoF₂(H₂O)₄]⁺ + H₂O.", "ωB97M-V": -0.3, "PBE0-D3(BJ)": -0.7, "r²SCAN-D4": -1.2, "CCSD(T)": 0.9}, {"member": "n = 3", "note": "[CoF₂(H₂O)₄]⁺ + F⁻ ⇌ [CoF₃(H₂O)₃] + H₂O.", "ωB97M-V": 2.3, "PBE0-D3(BJ)": 1.6, "r²SCAN-D4": 2.0, "CCSD(T)": 3.6}, {"member": "n = 4", "note": "[CoF₃(H₂O)₃] + F⁻ ⇌ [CoF₄(H₂O)₂]⁻ + H₂O.", "ωB97M-V": -2.0, "PBE0-D3(BJ)": -2.5, "r²SCAN-D4": -2.5, "CCSD(T)": -1.2}, {"member": "n = 5", "note": "[CoF₄(H₂O)₂]⁻ + F⁻ ⇌ [CoF₅(H₂O)]²⁻ + H₂O. Its record lists a doubt.", "ωB97M-V": -1.5, "PBE0-D3(BJ)": -2.8, "r²SCAN-D4": -2.9, "CCSD(T)": -1.2}, {"member": "n = 6", "note": "[CoF₅(H₂O)]²⁻ + F⁻ ⇌ [CoF₆]³⁻ + H₂O. Its record lists a doubt.", "ωB97M-V": -3.1, "PBE0-D3(BJ)": -4.6, "r²SCAN-D4": -4.3}], "agreement": {"margin": 0.5, "all methods": {"on_each_member's_sign": {"agree": 5, "disagree": 1}, "on_each_pair's_order": {"agree": 14, "disagree": 0, "too_close_to_tell": 1}}, "PBE0-D3(BJ) against ωB97M-V": {"on_each_member's_sign": {"agree": 5, "disagree": 0, "too_close_to_tell": 1}, "on_each_pair's_order": {"agree": 14, "disagree": 0, "too_close_to_tell": 1}, "mean_difference": -0.767, "mean_absolute_difference_as_percent_of_the_mean_size": 32.9, "mean_absolute_difference_in_changes_between_members_as_percent_of_their_mean_size": 17.5}, "r²SCAN-D4 against ωB97M-V": {"on_each_member's_sign": {"agree": 5, "disagree": 0, "too_close_to_tell": 1}, "on_each_pair's_order": {"agree": 14, "disagree": 0, "too_close_to_tell": 1}, "mean_difference": -0.65, "mean_absolute_difference_as_percent_of_the_mean_size": 33.6, "mean_absolute_difference_in_changes_between_members_as_percent_of_their_mean_size": 22.6}, "CCSD(T) against ωB97M-V": {"on_each_member's_sign": {"agree": 4, "disagree": 0, "too_close_to_tell": 1}, "on_each_pair's_order": {"agree": 9, "disagree": 0, "too_close_to_tell": 1}, "mean_difference": 1.24, "mean_absolute_difference_as_percent_of_the_mean_size": 56.9, "mean_absolute_difference_in_changes_between_members_as_percent_of_their_mean_size": 29.3}}}, {"quantity": "log₁₀ K of binding, with no outer waters", "methods_and_checks": ["Single points in def2-TZVPD and SMD water, with any CCSD(T) in a local approximation (DLPNO) and near its basis limit, on B3LYP-D4's structures and vibrations of the lowest forms that a learned potential proposed, at 25 °C. Each species' form was chosen by ωB97M-V, allowing for outer waters, and so needn't be its lowest without them, or in another method. Against 553 binding constants that were measured, or follow from measured constants, ωB97M-V's values with no outer waters were 9.3 powers of ten off on average (185% of their mean size), with a mean error of +9.3. The other methods' average misses were: PBE0-D3(BJ) 10.0, r²SCAN-D4 10.1, LC-ωPBE-D3(BJ) 10.4, CCSD(T) 9.1 (on 188). Between like-charged cases that differ only in the ion or the ligand, the 2741 changes were off by 121% of their measured mean size, and 93% of the 1754 of a power of ten or more had the right sign. Within one oxidation state, the 2708 changes were off by 120% of their measured mean size, and 93% of the 1736 of a power of ten or more had the right sign. The check of ωB97M-V, whose marks were 2 powers of ten, 50% and 85%, was missed."], "members": [{"member": "n = 1", "note": "[Co(H₂O)₆]³⁺ + F⁻ ⇌ [CoF(H₂O)₅]²⁺ + H₂O.", "ωB97M-V": 22.7, "PBE0-D3(BJ)": 22.7, "r²SCAN-D4": 24.1, "LC-ωPBE-D3(BJ)": 21.7, "CCSD(T)": 25.4}, {"member": "n = 2", "note": "[CoF(H₂O)₅]²⁺ + F⁻ ⇌ [CoF₂(H₂O)₄]⁺ + H₂O.", "ωB97M-V": 19.2, "PBE0-D3(BJ)": 19.0, "r²SCAN-D4": 20.0, "LC-ωPBE-D3(BJ)": 18.1, "CCSD(T)": 20.3}, {"member": "n = 3", "note": "[CoF₂(H₂O)₄]⁺ + F⁻ ⇌ [CoF₃(H₂O)₃] + H₂O.", "ωB97M-V": 15.8, "PBE0-D3(BJ)": 15.6, "r²SCAN-D4": 16.9, "LC-ωPBE-D3(BJ)": 14.9, "CCSD(T)": 17.1}, {"member": "n = 4", "note": "[CoF₃(H₂O)₃] + F⁻ ⇌ [CoF₄(H₂O)₂]⁻ + H₂O.", "ωB97M-V": 12.7, "PBE0-D3(BJ)": 12.5, "r²SCAN-D4": 13.4, "LC-ωPBE-D3(BJ)": 11.7, "CCSD(T)": 13.5}, {"member": "n = 5", "note": "[CoF₄(H₂O)₂]⁻ + F⁻ ⇌ [CoF₅(H₂O)]²⁻ + H₂O. Its record lists a doubt.", "ωB97M-V": 8.4, "PBE0-D3(BJ)": 8.0, "r²SCAN-D4": 8.7, "LC-ωPBE-D3(BJ)": 7.4, "CCSD(T)": 8.7}, {"member": "n = 6", "note": "[CoF₅(H₂O)]²⁻ + F⁻ ⇌ [CoF₆]³⁻ + H₂O. Its record lists a doubt.", "ωB97M-V": 4.9, "PBE0-D3(BJ)": 4.4, "r²SCAN-D4": 5.1, "LC-ωPBE-D3(BJ)": 4.0}], "agreement": {"margin": 0.5, "all methods": {"on_each_member's_sign": {"agree": 6, "disagree": 0}, "on_each_pair's_order": {"agree": 15, "disagree": 0}}, "PBE0-D3(BJ) against ωB97M-V": {"on_each_member's_sign": {"agree": 6, "disagree": 0}, "on_each_pair's_order": {"agree": 15, "disagree": 0}, "mean_difference": -0.25, "mean_absolute_difference_as_percent_of_the_mean_size": 1.8, "mean_absolute_difference_in_changes_between_members_as_percent_of_their_mean_size": 2.5}, "r²SCAN-D4 against ωB97M-V": {"on_each_member's_sign": {"agree": 6, "disagree": 0}, "on_each_pair's_order": {"agree": 15, "disagree": 0}, "mean_difference": 0.75, "mean_absolute_difference_as_percent_of_the_mean_size": 5.4, "mean_absolute_difference_in_changes_between_members_as_percent_of_their_mean_size": 6.8}, "LC-ωPBE-D3(BJ) against ωB97M-V": {"on_each_member's_sign": {"agree": 6, "disagree": 0}, "on_each_pair's_order": {"agree": 15, "disagree": 0}, "mean_difference": -0.983, "mean_absolute_difference_as_percent_of_the_mean_size": 7.0, "mean_absolute_difference_in_changes_between_members_as_percent_of_their_mean_size": 1.0}, "CCSD(T) against ωB97M-V": {"on_each_member's_sign": {"agree": 5, "disagree": 0}, "on_each_pair's_order": {"agree": 10, "disagree": 0}, "mean_difference": 1.24, "mean_absolute_difference_as_percent_of_the_mean_size": 7.9, "mean_absolute_difference_in_changes_between_members_as_percent_of_their_mean_size": 15.1}}}, {"quantity": "the product's shortest bond from the centre to that ligand, in Å", "methods_and_checks": ["B3LYP-D4 in C-PCM water, with no outer waters. Each species' form was chosen by ωB97M-V, allowing for outer waters, and so needn't be its lowest without them, or in another method."], "members": [{"member": "n = 1", "note": "In [CoF(H₂O)₅]²⁺.", "B3LYP-D4": 1.807}, {"member": "n = 2", "note": "In [CoF₂(H₂O)₄]⁺.", "B3LYP-D4": 1.83}, {"member": "n = 3", "note": "In [CoF₃(H₂O)₃].", "B3LYP-D4": 1.824}, {"member": "n = 4", "note": "In [CoF₄(H₂O)₂]⁻.", "B3LYP-D4": 1.837}, {"member": "n = 5", "note": "In [CoF₅(H₂O)]²⁻.", "B3LYP-D4": 1.849}, {"member": "n = 6", "note": "In [CoF₆]³⁻.", "B3LYP-D4": 1.886}]}]}